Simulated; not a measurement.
{"material": "amorphous SiO₂/largely crystalline HfO₂ with an oxide layer of 50% Be and 50% Ge", "family": "dipole layers between amorphous silica and largely crystalline hafnia", "design": {"dopant": "Be", "codopant": "Ge", "share": 50}, "added_cations_1e14_per_cm2": {"Be": 3.63, "Ge": 3.63}, "method": "Learned potentials made this structure. NEP89 quenched the two films, and PET-MAD relaxed them, and then, with every mass set to 25 u, melted the middle of the stack at 5000 K, held it at 3200 K for 4.5 ps, cooled it to 1400 K in 9 ps and then to 100 K, and relaxed it. r²SCAN at 500 eV (PAW, Γ point, dipole correction) then relaxed it for up to 12 steps, towards 0.12 eV/Å. Atoms tagged 0 stayed where the potentials put them, and those tagged 2 moved as one body. The undoped stacks' and crystalline oxides' values were calculated beforehand in the DFT code, with the same PAW files. A threshold shift is the vacuum step of a blank, which is the same stack with a layer of HfO₂, less this stack's.", "check_against_measurements": "This method missed its check: for six elements, differences between mean shifts were 0.32 V off, where 0.25 was allowed and predicting no change gives 0.44. That supports a large change's direction, and not its size. The other quantities are unchecked. No measured shift was compared for Be. No measured shift was compared for Ge.", "limits": "There is no silicon channel, gate metal or fixed charge, and the layer was put at the interface by hand. The potentials have no explicit long-range electrostatics. PET-MAD's energies favour large dipoles more than r²SCAN's do, so it probably exaggerates differences between layers. The slab's free faces can set its gap. The melt's height is fixed by an assumed volume for each oxide, which the added thickness mostly repeats.", "note": "This is one small glass. Its step scatters from glass to glass by 0.6 to 1.2 V, depending on the layer, so only the mean of many is a prediction. A state's shares are as the DFT code divides it among the atoms, and another division would give other shares.", "zero_of_the_shifts": "The blank only adds HfO₂ to HfO₂, which should shift nothing, yet its vacuum step lies 0.26 ± 0.05 V from that of the stack with no layer, for an unknown cause. So the zero of these shifts is unsure by about that much, and those from the blank were mostly more negative than the measured ones.", "threshold_shift_of_all_cells_V": {"mean": 0.158, "standard_error": 0.072, "cells": 126, "mean_from_the_stack_with_no_layer": 0.423}, "r2SCAN": {"vacuum_step_hafnia_less_silica_eV": -2.039, "slab_gap_eV": 3.564, "highest_filled_state_shares": {"O": 0.94, "Si": 0.04, "Hf": 0.0, "Ge": 0.0, "Be": 0.02}, "lowest_empty_state_shares": {"O": 0.61, "Si": 0.01, "Hf": 0.17, "Ge": 0.2, "Be": 0.01}, "threshold_shift_V": 0.625, "largest_force_left_eV_per_angstrom": 0.068, "dopants": {"Be": {"effective_coordination_number": 3.03, "oxygen_bond_angstrom": 1.565, "share_of_its_oxygens_on_Si": 0.67, "share_of_its_oxygens_on_Hf": 0.58}, "Ge": {"effective_coordination_number": 3.94, "oxygen_bond_angstrom": 1.75, "share_of_its_oxygens_on_Si": 0.08, "share_of_its_oxygens_on_Hf": 0.69}}, "Si_O_Si_bridges": 40, "oxygens_on_one_Si": 16, "O_O_bonds": 0}, "structure_from_the_learned_potentials": {"cell_angstrom": [10.5, 10.5, 29.0], "elements": "O O O O O Si Si O Si Si Si O Si Si O O O Si O Si Si O O Si Si Si O O O O O Si O O O O O O O O Si O O O Si O O O O O O O O Si O O O Si Si O Si Si Si O Si O Si O O O O O Hf O O O Hf O Hf O O O O O O O Hf O O O Hf Hf O O O O Hf O O O O O O Hf Hf O Hf O Hf O O Hf O O Hf Hf O O Hf O Hf O Hf O Hf O Hf O O Hf O Hf O O Hf O O O O O O O Hf Hf Ge O O Ge O Ge Ge O O O O O O O Be O Be Be Be O", "tags": "10101100000011110010110100110001001100111010000101011100101101001011011021122222121211221221222121211111111222211122211221121112221212122121121111111111111111111111", "positions_angstrom": [[9.422, 7.558, 10.812], [6.463, 9.793, 5.496], [8.125, 5.931, 12.447], [7.145, 3.904, 5.877], [5.044, 3.852, 13.59], [9.41, 0.802, 9.298], [5.062, 9.721, 6.334], [4.737, 3.018, 6.42], [2.286, 0.317, 6.414], [1.471, 7.931, 7.683], [6.609, 5.971, 8.769], [3.157, 4.156, 8.15], [1.391, 7.181, 12.853], [9.466, 6.08, 11.496], [1.418, 7.921, 9.281], [1.018, 8.543, 12.015], [5.326, 6.929, 8.395], [5.747, 4.28, 6.612], [0.32, 6.03, 12.406], [3.699, 2.698, 7.61], [10.112, 8.966, 11.26], [4.625, 2.194, 11.539], [3.79, 0.089, 5.778], [5.732, 3.021, 12.363], [8.681, 3.822, 6.445], [6.807, 9.943, 8.763], [10.144, 10.073, 10.079], [3.805, 7.846, 10.446], [4.597, 8.189, 6.224], [6.177, 4.528, 8.163], [0.676, 4.201, 8.789], [3.769, 1.784, 10.253], [8.748, 3.639, 8.065], [8.982, 10.395, 5.557], [1.144, 7.454, 14.459], [6.824, 6.364, 10.284], [1.889, 9.407, 7.125], [8.011, 6.479, 8.049], [9.743, 2.235, 9.993], [7.776, 0.622, 9.328], [2.175, 4.224, 9.444], [4.516, 2.015, 8.829], [8.717, 4.548, 17.472], [9.978, 0.842, 7.773], [9.97, 1.032, 6.157], [5.452, 10.163, 7.873], [8.366, 7.775, 5.734], [2.452, 2.77, 10.234], [2.732, 6.909, 7.43], [9.162, 9.678, 12.388], [0.962, 0.732, 5.55], [4.629, 9.036, 12.286], [3.609, 0.136, 10.371], [8.658, 10.031, 13.86], [9.45, 2.54, 5.798], [2.49, 1.681, 7.287], [5.47, 6.436, 12.519], [7.912, 9.303, 6.075], [4.508, 9.317, 10.645], [6.048, 9.357, 10.104], [9.066, 6.73, 6.789], [6.701, 5.695, 11.714], [4.341, 6.862, 7.085], [4.889, 5.607, 6.18], [7.928, 8.235, 18.709], [9.337, 5.275, 6.107], [9.741, 3.729, 9.343], [2.893, 2.86, 15.76], [0.046, 7.358, 7.119], [2.478, 5.562, 10.244], [9.342, 4.846, 10.457], [7.828, 9.237, 7.709], [9.612, 9.375, 21.964], [4.029, 2.477, 19.804], [4.353, 5.934, 19.801], [0.224, 0.625, 21.684], [6.943, 7.625, 23.055], [5.792, 2.375, 23.494], [4.352, 2.373, 21.975], [2.984, 9.366, 23.437], [9.085, 9.052, 19.67], [0.54, 5.875, 23.5], [3.882, 7.418, 17.557], [5.792, 5.878, 23.494], [0.998, 6.686, 17.035], [9.281, 2.559, 19.446], [6.944, 4.126, 23.06], [2.982, 5.87, 23.448], [5.163, 1.215, 17.164], [0.225, 4.123, 21.688], [9.609, 2.375, 21.967], [3.292, 7.708, 19.452], [2.947, 0.623, 21.489], [5.472, 4.123, 21.678], [2.983, 2.366, 23.453], [10.473, 2.553, 16.441], [9.61, 5.875, 21.963], [4.315, 9.403, 19.797], [0.54, 2.372, 23.504], [1.486, 8.71, 19.129], [7.921, 3.22, 15.175], [4.963, 0.883, 14.381], [0.127, 0.614, 18.549], [5.048, 9.354, 14.147], [4.857, 0.82, 19.047], [3.795, 4.549, 17.616], [10.012, 7.488, 15.773], [5.474, 7.621, 21.669], [4.355, 5.871, 21.974], [2.95, 7.611, 21.488], [8.231, 2.379, 23.432], [0.255, 7.027, 18.858], [7.002, 10.102, 13.939], [9.464, 5.812, 19.816], [1.692, 7.62, 23.074], [1.69, 4.12, 23.08], [8.2, 4.125, 21.475], [8.338, 1.096, 17.15], [2.727, 7.681, 15.876], [8.2, 0.629, 21.475], [6.941, 0.626, 23.058], [6.942, 6.946, 18.76], [8.221, 0.526, 19.06], [8.231, 9.376, 23.425], [2.948, 4.204, 19.387], [1.077, 9.138, 16.474], [5.438, 5.811, 17.968], [2.947, 4.113, 21.496], [0.541, 9.373, 23.501], [4.357, 9.371, 21.966], [9.236, 0.972, 14.351], [1.692, 0.621, 23.076], [6.643, 1.532, 19.458], [0.228, 7.626, 21.68], [8.135, 4.329, 19.341], [5.792, 9.375, 23.488], [8.232, 5.879, 23.427], [1.85, 6.055, 19.503], [8.202, 7.623, 21.472], [6.215, 5.373, 15.97], [7.009, 9.529, 18.412], [5.47, 0.625, 21.673], [3.677, 1.134, 15.958], [4.797, 5.621, 14.36], [0.082, 2.364, 18.173], [1.345, 3.334, 18.735], [9.093, 7.717, 17.617], [8.951, 1.927, 15.77], [6.303, 4.297, 18.783], [7.951, 4.794, 15.925], [1.374, 10.031, 17.922], [2.827, 0.454, 17.804], [8.911, 5.99, 15.16], [3.348, 9.603, 15.26], [6.369, 4.161, 11.406], [6.873, 2.033, 12.846], [4.779, 7.581, 14.998], [9.042, 8.906, 14.907], [6.391, 1.068, 13.822], [2.973, 6.824, 12.828], [2.524, 7.052, 9.866], [3.069, 4.257, 16.257], [4.143, 7.299, 11.93], [3.126, 5.598, 15.398]]}, "structure_after_r2SCAN": {"cell_angstrom": [10.5, 10.5, 29.0], "elements": "O O O O O Si Si O Si Si Si O Si Si O O O Si O Si Si O O Si Si Si O O O O O Si O O O O O O O O Si O O O Si O O O O O O O O Si O O O Si Si O Si Si Si O Si O Si O O O O O Hf O O O Hf O Hf O O O O O O O Hf O O O Hf Hf O O O O Hf O O O O O O Hf Hf O Hf O Hf O O Hf O O Hf Hf O O Hf O Hf O Hf O Hf O Hf O O Hf O Hf O O Hf O O O O O O O Hf Hf Ge O O Ge O Ge Ge O O O O O O O Be O Be Be Be O", "tags": "10101100000011110010110100110001001100111010000101011100101101001011011021122222121211221221222121211111111222211122211221121112221212122121121111111111111111111111", "positions_angstrom": [[9.361, 7.615, 10.834], [6.463, 9.793, 5.496], [8.099, 6.01, 12.471], [7.145, 3.904, 5.877], [4.985, 3.753, 13.708], [9.393, 0.831, 9.303], [5.062, 9.721, 6.334], [4.737, 3.018, 6.42], [2.286, 0.317, 6.414], [1.471, 7.931, 7.683], [6.609, 5.971, 8.769], [3.157, 4.156, 8.15], [1.281, 7.225, 12.963], [9.423, 6.126, 11.494], [1.44, 7.923, 9.286], [0.839, 8.62, 12.212], [5.326, 6.929, 8.395], [5.747, 4.28, 6.612], [0.277, 6.066, 12.404], [3.699, 2.698, 7.61], [9.972, 9.028, 11.369], [4.634, 2.23, 11.54], [3.79, 0.089, 5.778], [5.717, 2.934, 12.494], [8.681, 3.822, 6.445], [6.807, 9.943, 8.763], [10.074, 10.132, 10.187], [3.805, 7.832, 10.526], [4.597, 8.189, 6.224], [6.177, 4.528, 8.163], [0.676, 4.201, 8.789], [3.785, 1.781, 10.262], [8.748, 3.639, 8.065], [8.982, 10.395, 5.557], [1.026, 7.29, 14.597], [6.731, 6.236, 10.323], [1.889, 9.407, 7.125], [8.011, 6.479, 8.049], [9.724, 2.266, 9.998], [7.759, 0.644, 9.31], [2.178, 4.217, 9.446], [4.516, 2.015, 8.829], [8.555, 4.35, 17.727], [9.978, 0.842, 7.773], [9.97, 1.032, 6.157], [5.452, 10.163, 7.873], [8.366, 7.775, 5.734], [2.459, 2.758, 10.231], [2.732, 6.909, 7.43], [8.94, 9.683, 12.466], [0.962, 0.732, 5.55], [4.678, 9.002, 12.36], [3.665, 0.13, 10.434], [8.495, 9.857, 13.999], [9.45, 2.54, 5.798], [2.49, 1.681, 7.287], [5.392, 6.327, 12.614], [7.912, 9.303, 6.075], [4.544, 9.292, 10.711], [6.066, 9.33, 10.11], [9.066, 6.73, 6.789], [6.668, 5.65, 11.797], [4.341, 6.862, 7.085], [4.889, 5.607, 6.18], [7.767, 7.954, 18.837], [9.337, 5.275, 6.107], [9.733, 3.756, 9.345], [2.723, 2.68, 15.957], [0.046, 7.358, 7.119], [2.484, 5.551, 10.258], [9.322, 4.891, 10.449], [7.828, 9.237, 7.709], [9.407, 9.159, 22.216], [3.821, 2.275, 20.056], [4.166, 5.719, 20.034], [0.019, 0.41, 21.937], [6.738, 7.409, 23.307], [5.587, 2.159, 23.747], [4.147, 2.158, 22.227], [2.779, 9.151, 23.689], [8.87, 8.76, 19.842], [0.334, 5.66, 23.752], [3.684, 7.218, 17.774], [5.587, 5.663, 23.747], [0.842, 6.442, 17.163], [9.028, 2.341, 19.695], [6.739, 3.91, 23.312], [2.777, 5.654, 23.7], [4.896, 1.014, 17.394], [0.02, 3.908, 21.94], [9.404, 2.16, 22.219], [3.083, 7.477, 19.681], [2.742, 0.408, 21.742], [5.267, 3.908, 21.931], [2.778, 2.15, 23.706], [10.307, 2.29, 16.741], [9.405, 5.66, 22.215], [4.092, 9.176, 20.038], [0.335, 2.157, 23.756], [1.267, 8.448, 19.321], [7.778, 2.981, 15.433], [4.778, 0.726, 14.599], [-0.112, 0.354, 18.826], [4.887, 9.215, 14.288], [4.555, 0.6, 19.265], [3.566, 4.358, 17.832], [9.864, 7.254, 15.883], [5.268, 7.406, 21.921], [4.15, 5.656, 22.226], [2.744, 7.396, 21.741], [8.026, 2.163, 23.684], [0.067, 6.755, 18.993], [6.849, 9.967, 14.186], [9.295, 5.602, 20.056], [1.487, 7.405, 23.326], [1.485, 3.904, 23.332], [7.995, 3.909, 21.728], [8.12, 0.876, 17.382], [2.6, 7.478, 16.046], [7.994, 0.414, 21.727], [6.736, 0.41, 23.31], [6.81, 6.642, 18.97], [7.973, 0.233, 19.255], [8.026, 9.16, 23.677], [2.739, 3.982, 19.622], [0.863, 8.919, 16.668], [5.241, 5.565, 18.186], [2.742, 3.897, 21.748], [0.336, 9.157, 23.754], [4.152, 9.156, 22.218], [9.141, 0.714, 14.632], [1.487, 0.406, 23.328], [6.375, 1.17, 19.682], [0.023, 7.41, 21.932], [7.925, 4.149, 19.584], [5.587, 9.159, 23.74], [8.027, 5.663, 23.679], [1.652, 5.824, 19.71], [7.997, 7.407, 21.725], [6.087, 5.173, 16.195], [6.849, 9.225, 18.48], [5.265, 0.41, 21.925], [3.447, 0.93, 16.154], [4.766, 5.499, 14.514], [-0.141, 2.115, 18.476], [1.141, 3.044, 19.071], [8.923, 7.446, 17.735], [8.801, 1.683, 16.024], [6.094, 4.048, 19.002], [7.814, 4.561, 16.165], [1.124, 9.789, 18.135], [2.562, 0.241, 18.014], [8.77, 5.718, 15.336], [3.169, 9.394, 15.417], [6.498, 4.068, 11.647], [6.734, 1.857, 13.058], [4.709, 7.445, 15.165], [8.908, 8.596, 14.88], [6.206, 0.926, 14.046], [2.877, 6.946, 12.931], [2.524, 7.049, 9.895], [2.949, 4.081, 16.414], [4.096, 7.28, 12.021], [3.083, 5.418, 15.532]]}, "run_times": ["melt and quench of 2 cells with the learned potential PET-MAD, 64 runs (164 atoms): 3,076 to 6,267 s each on 4 vCPUs (AMD EPYC).", "r²SCAN relaxation, 128 runs (164 atoms): 103 to 547 s each on 16 vCPUs (AMD EPYC, Intel Xeon).", "HSE06 single point, 4 runs (164 atoms): 415 to 1,285 s each on 16 vCPUs (AMD EPYC, Intel Xeon)."]}